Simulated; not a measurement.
{"material": "Fm-3m LaSe(100) on P6₃/mmc Ti₂AlC(0001)", "family": "joints between two conductors", "design": {"substrate": "Ti2AlC", "film": "LaSe", "fit": 1}, "method": "One abrupt interface between two stoichiometric slabs in vacuum, at 0 K, with the film strained to the substrate. Each crystal was relaxed beforehand in r²SCAN+rVV10 in VASP. The learned potential PET-MAD ranked its faces and endings, and with D3 chose the arrangement, and but for a ferromagnet set the film's thinning and inner displacements and each slab's far face, which DFT holds as they are. r²SCAN+rVV10 in our DFT code (PAW, 480 eV, dipole correction) relaxed up to 6 Å on each side of the interface, and the same atoms of each slab alone, for up to three pairs of endings. The values are those of the pair with the highest work of separation less what its two cuts cost in the potential.", "check_against_measurements": {"summary": "The works were compared with published values for 30 pairs. The 6 pairs of solid elements, whose values rest on estimated surface energies, were 0.27 J/m² off (root mean square), but the 24 of a metal on a carbide, nitride or boride, mostly measured as liquid drops and then raised by 28% (the median by which the solid metals' calculated surface energies exceed their liquids' measured surface tensions), were 1.3 J/m² too high on average, and their differences hardly beat predicting none (1.15 against 1.26 J/m²). The work functions of 41 faces, nearly all of elements, were 0.31 eV off, and 0.11 eV too low on average. Works between other compounds, and the distance, are unchecked. About a fifth of the library was added after this comparison: most of its magnets, ordered alloys and semimetals, every crystal of over 24 atoms, and those with Pr, Nd or a noble gas.", "properties": {"work of separation": {"bar": "missed, with an error in a change of 1.18 J/m², against a bar of 0.45 and 1.44 for predicting no change", "least_change_taken_as_resolved": "1.45 J/m²"}, "contact potential": {"bar": "missed, with an error in a change of 0.41 eV, against a bar of 0.30 and 0.82 for predicting no change", "least_change_taken_as_resolved": "0.45 eV"}}}, "known_limit": "Where a line on other endings gives only their values, their warnings weren't printed. Such an ending may have a field, charge in its bands, next to no gap or rearranged atoms, as about half of those in a test of junctions did.", "warnings": ["Nothing tests whether the two crystals would react, or whether this interface could be grown. Other faces, endings or oxygen contents can give very different values."], "substrate": {"formula": "Ti2AlC", "space_group": "P6_3/mmc", "lattice_lengths_A": [3.052, 3.052, 13.682], "face": "(0001)", "cells_in_the_ending": 1, "outer_planes_before_relaxing": "Ti, C at 1.1 Å, Ti at 2.3 Å", "bare_work_function_eV": 4.82}, "film": {"formula": "LaSe", "space_group": "Fm-3m", "lattice_lengths_A": [6.083, 6.083, 6.083], "face": "(100)", "cells_in_the_ending": 1, "outer_planes_before_relaxing": "LaSe, LaSe at 3.0 Å", "bare_work_function_eV": 2.3}, "fit": "7 cells of LaSe(100) on 16 of Ti₂AlC(0001), with [001] along [11-20], in 129.1 Å² and 184 atoms; the film is strained by +0.3% and −0.7% in the plane and +0.2% along its normal", "values": {"work_of_separation_J_per_m2": 1.98, "shortest_distance_across_A": 2.65, "contact_potential_eV": -2.52}, "standard_errors": {}, "definitions": {"work_of_separation_J_per_m2": "The energy to part the interface into two relaxed slabs, with the film still strained.", "shortest_distance_across_A": "The shortest distance between an atom of the substrate and one of the film.", "contact_potential_eV": "The film's work function less the substrate's, on the bare faces that join."}, "search": ["the learned potential PET-MAD, with D3's dispersion, relaxed 32 placings of 2 pairs of endings, and has a work of separation of 2.19 J/m² for this one", "Ti₂AlC ends, before relaxing and in one cell of its face, in Ti, C at 1.1 Å, Ti at 2.3 Å", "LaSe ends, before relaxing and in one cell of its face, in LaSe, LaSe at 3.0 Å"], "other_endings": ["in the same DFT with Ti₂AlC ending in Al, Ti at 2.3 Å, which ranks 0.83 J/m² behind: contact potential −1.97 eV and work of separation 1.17 J/m²"], "bonding": "shortest distance across 2.65 Å (Se–Ti, the film's atom first); contacts within 1.17 times their covalent radii and 0.7 Å of both atoms' shortest: Se–Ti 12.4 per nm² at 2.65–3.17 Å, La–Ti 11.6 per nm² at 2.69–3.58 Å", "structure": {"cell_A": [[-6.104, 0.0, 0.0], [-3.052, -21.145, 0.0], [0.0, 0.0, 38.4]], "symbols": "Al Ti C Ti Al Ti C Ti Al Ti C Ti Al Ti C Ti Al Ti C Ti Al Ti C Ti Al Ti C Ti Al Ti C Ti Al Ti C Ti Al Ti C Ti Al Ti C Ti Al Ti C Ti Al Ti C Ti Al Ti C Ti Al Ti C Ti Al Ti C Ti Al Ti C Ti Al Ti C Ti Al Ti C Ti Al Ti C Ti Al Ti C Ti Al Ti C Ti Al Ti C Ti Al Ti C Ti Al Ti C Ti Al Ti C Ti Al Ti C Ti Al Ti C Ti Al Ti C Ti Al Ti C Ti Al Ti C Ti Al Ti C Ti La Se La Se La Se La Se La Se La Se La Se La Se La Se La Se La Se La Se La Se La Se La Se La Se La Se La Se La Se La Se La Se La Se La Se La Se La Se La Se La Se La Se", "substrate_atoms": 128, "positions_from_the_learned_potential_A": [[-7.62, -16.74, 7.56], [-6.1, -17.62, 9.79], [-7.63, -18.5, 10.96], [-7.63, -16.74, 12.1], [-6.1, -17.62, 14.35], [-7.65, -16.74, 16.62], [-7.66, -18.52, 17.73], [-6.1, -17.66, 18.74], [-4.57, -16.74, 7.56], [-3.05, -17.62, 9.79], [-4.58, -18.5, 10.96], [-4.58, -16.74, 12.1], [-3.05, -17.62, 14.35], [-4.55, -16.74, 16.62], [-4.55, -18.52, 17.73], [-3.05, -17.66, 19.01], [-6.1, -14.1, 7.56], [-4.58, -14.98, 9.79], [-6.1, -15.86, 10.96], [-6.1, -14.1, 12.1], [-4.58, -14.98, 14.35], [-6.1, -14.1, 16.6], [-6.1, -15.86, 17.75], [-4.61, -14.99, 18.92], [-7.62, -11.46, 7.56], [-6.1, -12.33, 9.79], [-7.63, -13.22, 10.96], [-7.63, -11.45, 12.1], [-6.1, -12.33, 14.35], [-7.65, -11.47, 16.6], [-7.65, -13.23, 17.77], [-6.1, -12.31, 18.74], [-3.05, -14.1, 7.56], [-7.63, -14.98, 9.79], [-3.05, -15.86, 10.96], [-3.05, -14.1, 12.1], [-7.63, -14.98, 14.35], [-3.05, -14.11, 16.64], [-3.05, -15.87, 17.82], [-7.59, -14.99, 18.92], [-4.57, -11.46, 7.56], [-3.05, -12.33, 9.79], [-4.58, -13.22, 10.96], [-4.58, -11.45, 12.1], [-3.05, -12.33, 14.35], [-4.55, -11.47, 16.6], [-4.55, -13.23, 17.76], [-3.05, -12.33, 19.02], [-6.1, -8.81, 7.56], [-4.58, -9.69, 9.79], [-6.1, -10.57, 10.96], [-6.1, -8.81, 12.1], [-4.58, -9.69, 14.35], [-6.1, -8.81, 16.56], [-6.1, -10.56, 17.69], [-4.6, -9.69, 18.86], [-3.05, -8.81, 7.56], [-1.52, -9.69, 9.79], [-3.05, -10.57, 10.96], [-3.05, -8.81, 12.1], [-1.53, -9.69, 14.35], [-3.05, -8.81, 16.6], [-3.05, -10.58, 17.77], [-1.5, -9.69, 18.86], [-4.57, -6.17, 7.56], [-3.05, -7.05, 9.79], [-4.58, -7.93, 10.96], [-4.58, -6.17, 12.1], [-3.05, -7.05, 14.35], [-4.58, -6.15, 16.63], [-4.57, -7.93, 17.74], [-3.05, -7.04, 18.9], [-6.1, -3.53, 7.56], [-4.58, -4.41, 9.79], [-6.1, -5.29, 10.96], [-6.1, -3.52, 12.1], [-4.58, -4.41, 14.35], [-6.1, -3.54, 16.62], [-6.1, -5.28, 17.79], [-4.59, -4.39, 18.96], [-1.52, -6.17, 7.56], [-6.1, -7.05, 9.79], [-1.52, -7.93, 10.96], [-1.52, -6.17, 12.1], [-6.1, -7.05, 14.35], [-1.52, -6.15, 16.63], [-1.53, -7.93, 17.74], [-6.1, -7.1, 18.85], [-3.05, -3.53, 7.56], [-1.52, -4.41, 9.79], [-3.05, -5.29, 10.96], [-3.05, -3.52, 12.1], [-1.53, -4.41, 14.35], [-3.05, -3.54, 16.63], [-3.05, -5.28, 17.8], [-1.52, -4.39, 18.96], [-4.57, -0.88, 7.56], [-3.05, -1.76, 9.79], [-4.58, -2.64, 10.96], [-4.58, -0.88, 12.1], [-3.05, -1.76, 14.35], [-4.59, -0.9, 16.58], [-4.57, -2.65, 17.77], [-3.05, -1.69, 18.86], [-1.52, -0.88, 7.56], [-6.1, -1.76, 9.79], [-1.52, -2.64, 10.96], [-1.52, -0.88, 12.1], [-6.1, -1.76, 14.35], [-1.51, -0.9, 16.58], [-1.53, -2.65, 17.77], [-6.1, -1.75, 18.86], [-6.1, -19.38, 7.56], [-4.58, -20.26, 9.79], [-3.05, -0.0, 10.96], [-6.1, -19.38, 12.1], [-4.58, -20.26, 14.35], [-6.1, -19.38, 16.56], [-6.1, -21.14, 17.67], [-4.61, -20.28, 18.85], [-3.05, -19.38, 7.56], [-7.63, -20.26, 9.79], [-6.1, -0.0, 10.96], [-3.05, -19.38, 12.1], [-7.63, -20.26, 14.35], [-3.05, -19.39, 16.59], [-6.1, -0.0, 17.72], [-7.59, -20.28, 18.85], [-6.11, -21.07, 30.54], [-3.05, -21.07, 30.84], [-3.05, -21.07, 27.69], [-6.1, -21.07, 27.64], [-6.1, -21.1, 24.61], [-3.05, -21.07, 24.69], [-9.15, -21.13, 21.71], [-6.1, -21.06, 21.07], [-6.11, -2.94, 30.54], [-3.05, -2.94, 30.84], [-3.05, -2.95, 27.69], [-6.1, -2.95, 27.64], [-6.1, -2.94, 24.62], [-3.05, -2.96, 24.71], [-3.05, -2.9, 21.78], [-6.1, -3.14, 21.1], [-6.11, -8.98, 30.54], [-3.05, -8.98, 30.84], [-3.05, -8.99, 27.69], [-6.1, -8.99, 27.64], [-6.11, -8.97, 24.63], [-3.06, -8.99, 24.7], [-3.06, -8.96, 21.72], [-6.11, -8.93, 20.99], [-3.05, -5.96, 30.54], [-6.11, -5.96, 30.84], [-6.1, -5.97, 27.69], [-3.05, -5.97, 27.64], [-3.06, -5.97, 24.59], [-6.11, -5.96, 24.72], [-6.11, -6.01, 21.8], [-3.05, -5.89, 21.35], [-6.11, -15.03, 30.54], [-3.05, -15.03, 30.84], [-3.05, -15.03, 27.69], [-6.1, -15.03, 27.64], [-6.1, -15.03, 24.61], [-3.05, -15.03, 24.73], [-3.05, -15.03, 21.79], [-6.1, -14.99, 21.37], [-3.05, -12.01, 30.54], [-6.11, -12.01, 30.84], [-6.1, -12.01, 27.69], [-3.05, -12.01, 27.64], [-3.05, -11.99, 24.67], [-6.11, -12.0, 24.56], [-6.1, -12.0, 21.41], [-3.05, -12.03, 21.71], [-3.05, -18.05, 30.54], [-6.11, -18.05, 30.84], [-6.1, -18.05, 27.69], [-3.05, -18.05, 27.64], [-3.05, -18.07, 24.66], [-6.11, -18.06, 24.56], [-6.11, -17.98, 21.41], [-3.05, -18.05, 21.69]], "relaxed_positions_A": [[-7.62, -16.74, 7.56], [-6.1, -17.62, 9.79], [-7.63, -18.5, 10.96], [-7.63, -16.74, 12.1], [-6.1, -17.62, 14.35], [-7.65, -16.74, 16.62], [-7.65, -18.5, 17.77], [-6.1, -17.63, 18.82], [-4.57, -16.74, 7.56], [-3.05, -17.62, 9.79], [-4.58, -18.5, 10.96], [-4.58, -16.74, 12.1], [-3.05, -17.62, 14.35], [-4.56, -16.74, 16.63], [-4.56, -18.5, 17.76], [-3.05, -17.64, 19.03], [-6.1, -14.1, 7.56], [-4.58, -14.98, 9.79], [-6.1, -15.86, 10.96], [-6.1, -14.1, 12.1], [-4.58, -14.98, 14.35], [-6.1, -14.1, 16.62], [-6.1, -15.85, 17.77], [-4.58, -14.98, 18.91], [-7.62, -11.46, 7.56], [-6.1, -12.33, 9.79], [-7.63, -13.22, 10.96], [-7.63, -11.45, 12.1], [-6.1, -12.33, 14.35], [-7.65, -11.46, 16.61], [-7.64, -13.22, 17.79], [-6.1, -12.31, 18.82], [-3.05, -14.1, 7.56], [-7.63, -14.98, 9.79], [-3.05, -15.86, 10.96], [-3.05, -14.1, 12.1], [-7.63, -14.98, 14.35], [-3.05, -14.1, 16.64], [-3.05, -15.87, 17.8], [-7.63, -14.98, 18.91], [-4.57, -11.46, 7.56], [-3.05, -12.33, 9.79], [-4.58, -13.22, 10.96], [-4.58, -11.45, 12.1], [-3.05, -12.33, 14.35], [-4.55, -11.46, 16.61], [-4.56, -13.22, 17.79], [-3.05, -12.33, 19.05], [-6.1, -8.81, 7.56], [-4.58, -9.69, 9.79], [-6.1, -10.57, 10.96], [-6.1, -8.81, 12.1], [-4.58, -9.69, 14.35], [-6.1, -8.81, 16.6], [-6.1, -10.57, 17.73], [-4.58, -9.7, 18.88], [-3.05, -8.81, 7.56], [-1.52, -9.69, 9.79], [-3.05, -10.57, 10.96], [-3.05, -8.81, 12.1], [-1.53, -9.69, 14.35], [-3.05, -8.81, 16.61], [-3.05, -10.59, 17.78], [-1.52, -9.7, 18.88], [-4.57, -6.17, 7.56], [-3.05, -7.05, 9.79], [-4.58, -7.93, 10.96], [-4.58, -6.17, 12.1], [-3.05, -7.05, 14.35], [-4.58, -6.15, 16.64], [-4.57, -7.93, 17.77], [-3.05, -7.06, 18.92], [-6.1, -3.53, 7.56], [-4.58, -4.41, 9.79], [-6.1, -5.29, 10.96], [-6.1, -3.52, 12.1], [-4.58, -4.41, 14.35], [-6.1, -3.53, 16.65], [-6.1, -5.28, 17.82], [-4.57, -4.39, 18.98], [-1.52, -6.17, 7.56], [-6.1, -7.05, 9.79], [-1.52, -7.93, 10.96], [-1.52, -6.17, 12.1], [-6.1, -7.05, 14.35], [-1.52, -6.15, 16.64], [-1.53, -7.93, 17.77], [-6.1, -7.1, 18.87], [-3.05, -3.53, 7.56], [-1.52, -4.41, 9.79], [-3.05, -5.29, 10.96], [-3.05, -3.52, 12.1], [-1.53, -4.41, 14.35], [-3.05, -3.53, 16.65], [-3.05, -5.28, 17.83], [-1.53, -4.39, 18.98], [-4.57, -0.88, 7.56], [-3.05, -1.76, 9.79], [-4.58, -2.64, 10.96], [-4.58, -0.88, 12.1], [-3.05, -1.76, 14.35], [-4.59, -0.88, 16.61], [-4.58, -2.64, 17.8], [-3.05, -1.7, 18.88], [-1.52, -0.88, 7.56], [-6.1, -1.76, 9.79], [-1.52, -2.64, 10.96], [-1.52, -0.88, 12.1], [-6.1, -1.76, 14.35], [-1.52, -0.88, 16.61], [-1.53, -2.64, 17.8], [-6.1, -1.74, 18.88], [-6.1, -19.38, 7.56], [-4.58, -20.26, 9.79], [-3.05, -0.0, 10.96], [-6.1, -19.38, 12.1], [-4.58, -20.26, 14.35], [-6.1, -19.37, 16.59], [-6.1, -21.13, 17.73], [-4.59, -20.26, 18.88], [-3.05, -19.38, 7.56], [-7.63, -20.26, 9.79], [-6.1, -0.0, 10.96], [-3.05, -19.38, 12.1], [-7.63, -20.26, 14.35], [-3.05, -19.38, 16.61], [-6.1, 0.01, 17.74], [-7.61, -20.26, 18.88], [-6.11, -21.06, 30.56], [-3.06, -21.06, 30.86], [-3.05, -21.06, 27.71], [-6.11, -21.07, 27.66], [-6.11, -21.12, 24.55], [-3.05, -21.06, 24.72], [-9.15, -21.13, 21.72], [-6.1, -21.02, 21.16], [-6.11, -2.94, 30.56], [-3.06, -2.94, 30.86], [-3.05, -2.94, 27.71], [-6.11, -2.94, 27.66], [-6.1, -2.93, 24.54], [-3.05, -2.96, 24.75], [-3.05, -2.9, 21.79], [-6.1, -3.11, 21.15], [-6.11, -8.98, 30.56], [-3.06, -8.98, 30.86], [-3.05, -8.98, 27.71], [-6.11, -8.98, 27.66], [-6.1, -8.94, 24.61], [-3.05, -8.99, 24.74], [-3.05, -8.95, 21.76], [-6.1, -8.96, 21.05], [-3.06, -5.96, 30.56], [-6.11, -5.96, 30.86], [-6.1, -5.96, 27.71], [-3.05, -5.96, 27.66], [-3.05, -5.97, 24.51], [-6.1, -5.94, 24.74], [-6.1, -6.01, 21.78], [-3.05, -5.86, 21.34], [-6.11, -15.02, 30.56], [-3.06, -15.02, 30.86], [-3.05, -15.02, 27.71], [-6.11, -15.02, 27.66], [-6.1, -15.02, 24.59], [-3.05, -15.02, 24.73], [-3.05, -15.04, 21.76], [-6.1, -14.98, 21.31], [-3.06, -12.0, 30.56], [-6.11, -12.0, 30.86], [-6.1, -12.0, 27.71], [-3.05, -12.0, 27.66], [-3.05, -12.0, 24.67], [-6.1, -11.98, 24.56], [-6.1, -11.98, 21.5], [-3.05, -12.02, 21.72], [-3.06, -18.04, 30.56], [-6.11, -18.04, 30.86], [-6.1, -18.04, 27.71], [-3.05, -18.04, 27.66], [-3.05, -18.05, 24.65], [-6.1, -18.07, 24.57], [-6.1, -17.99, 21.5], [-3.05, -18.05, 21.71]], "largest_force_eV_per_A": 0.039}, "run_times": ["structure search with the learned potential PET-MAD and D3 (184 atoms): 219 s on 16 vCPUs (AMD EPYC).", "r²SCAN+rVV10 relaxation of a slab in our DFT code, 5 runs (56 to 184 atoms): 191 to 1,910 s each on 16 vCPUs (AMD EPYC, Intel Xeon).", "r²SCAN+rVV10 single point of a slab in our DFT code, 2 runs (184 atoms): 270 to 293 s each on 60 vCPUs (AMD EPYC).", "r²SCAN+rVV10 single point of a slab in our DFT code, 3 runs (56 to 128 atoms): 62 to 151 s each on 16 vCPUs (AMD EPYC)."]}